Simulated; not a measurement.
{"film": "amorphous Al₂O₃", "guest": "In", "method": "Plane-wave PAW DFT in our DFT code, at Γ, in fixed periodic cells with one added atom of the guest. Many starts were proposed by a learned potential, and r²SCAN found every structure here, with a cutoff of 330 eV, coarse grids and a held total spin. Energies are single points at those structures, with a free spin and the program's search for lower electronic states, in r²SCAN, r²SCAN+rVV10 and PBEsol at 570 eV, and in HSE06 and DD-PBE0 at 510 eV. (The cutoffs are smooth, and the program's warnings quote their upper ends, 10% higher.) Another method may prefer another site, spin or path than r²SCAN's. DD-PBE0 is PBE0 with 1/ε∞ of exact exchange, here 0.36. A full shell with a wide gap was tested for a magnetic state only in r²SCAN. There is no spin–orbit coupling, and no thermal or zero-point term. A cell's highest filled and lowest empty Kohn–Sham levels are given where they lie at the guest, shifted for its images, which can put them outside the gap.", "cells": "The film is modelled by 6 periodic cells, with no surface, which were chosen from 8 for a low energy and a wide gap. First the learned potential PET-MAD-S 1.6 quenched them from the melt at a median rate of about 60 K/ps, with springs to keep hot anions from pairing. r²SCAN, in an earlier build of our DFT code, then aged each by keeping whichever of over 100 local disturbances lowered it, and r²SCAN+rVV10 relaxed it to zero stress. This record uses 4 of them.", "check_against_measurements": "We found no measured energy of solution or charge level to check these against. Ten ions' bonds in silica, two silicate glasses and As₂Se₃ were a mean of 3.7% from those in X-ray absorption, and mostly too long, which missed our mark of 3%. The measured ions have compensating charges nearby, which these lack, and six are in a glass of another composition.", "known_errors": "Cells scatter by a median 0.14 eV, and in 10 trials another seed's first search moved the stablest energy by a mean of 0.15 eV (each about 6% of a typical one), and at worst by 0.65 eV. In cells four times as large, 9 energies at charge +1 moved by a mean of 0.02 eV (about 1%), 16 at +2 by 0.10 eV (2%), and 10 at higher charges by 0.25 eV (5%), and at worst by 0.53 eV. About a tenth of charged sites have a potential that is centred away from the guest, and can be further off. VASP's r²SCAN, at the same structures, differed from 21 energies of solution by a mean of 0.04 eV (1.5%). A search twice as hard found a site over 0.1 eV lower for 16 of 81 charges, and ended that much higher for 3. Real films have rarer and deeper sites, and other defects, than a few small cells do, and their density may differ.", "film_alone": {"atoms_in_a_cell": {"Al": 44, "O": 66}, "density_g_per_cm3": 3.18, "r²SCAN_permittivity_at_Γ_as_a_median_of_three_cells": {"static": 7.99, "optical": 2.79}, "gap_at_Γ_eV": {"r²SCAN": 4.46, "r²SCAN+rVV10": 4.38, "PBEsol": 3.7, "HSE06": 5.53, "DD-PBE0": 7.41}}, "definitions": "An energy of solution is that of moving one atom from its own crystal (tetragonal In, relaxed in each semilocal method on a dense mesh), or from the vacuum, to the lowest site found in a cell. Any electrons go to or from the middle of that method's gap. A real contact sets another Fermi level, and each eV higher adds the charge × 1 eV, so a negative energy needn't mean that the metal dissolves. A charge is the whole cell's, and needn't be the guest's oxidation state. Its images are corrected by Kumagai and Oba's scheme. Charges from 0 to +3 were tried. A learned potential relaxed over 100 starts in a cell, in its voids and its bonds, and at each charge r²SCAN relaxed the lowest few and some others. In cell 1 r²SCAN also started from low sites found there for Pb, Na and Ag. In cell 2 r²SCAN also started from low sites found there for Nb, Sc, Ta and Tl. In cell 3 r²SCAN also started from low sites found there for Mo, Rh and Bi. In cell 4 r²SCAN also started from low sites found there for Y, Zr, La and Cd. The guest replaces no atom, so a slow reaction with the film could end lower. A charge has values only if r²SCAN leaves no loose electron, hole or spin in the film in at least half of the cells, though the film's own bonds may take up or give a pair of electrons. A level under 0 or over the gap lies in a band. Two of the film's atoms count as bonded up to 0.33 Å over their covalent radii's sum, unless both are Si, Ge, B or P and they share two or more N, O or C neighbours. A bond is listed as broken or made only if their distance also changes by over 0.5 Å, and a metal's contacts with metals, Si or Ge aren't listed.", "stablest_charge_at_mid-gap": {"r²SCAN": "+1", "r²SCAN+rVV10": "+1", "PBEsol": "+1", "HSE06": "+1", "DD-PBE0": "+3"}, "its_mean_energy_of_solution_eV": {"from_its_crystal": {"r²SCAN": 0.49, "r²SCAN+rVV10": 0.27, "PBEsol": 0.55}, "from_the_free_atom": {"r²SCAN": -1.9, "r²SCAN+rVV10": -2.38, "PBEsol": -2.18, "HSE06": -1.88, "DD-PBE0": -2.48}}, "references'_moments_μB": {"the_free_atom": 1.0}, "mean_charge_levels_over_the_valence_edge_eV": {"r²SCAN": {"+3/+1": 1.93, "+1/0": 4.28}, "r²SCAN+rVV10": {"+3/+1": 1.94, "+1/0": 4.21}, "PBEsol": {"+3/+1": 1.71, "+1/0": 3.61}, "HSE06": {"+3/+1": 2.74, "+1/0": 5.22}, "DD-PBE0": {"+3/+1": 3.8, "+1/0": 6.52}}, "methods_agree_on": {"the_stablest_charge": false, "the_sign_from_its_crystal": true, "the_sign_from_the_free_atom": true}, "by_charge": {"0": {"mean_from_its_crystal_eV": {"r²SCAN": 2.54, "r²SCAN+rVV10": 2.29, "PBEsol": 2.3}, "mean_from_the_free_atom_eV": {"r²SCAN": 0.14, "r²SCAN+rVV10": -0.35, "PBEsol": -0.42, "HSE06": 0.57, "DD-PBE0": 0.55}, "r²SCAN_lowest_sites": {"cell 1": {"from_its_crystal_eV": 2.94, "film's_bonds_changed": "none", "neighbours_Å": "O 2.32, O 2.65", "guest's_Bader_charge_e": 0.24, "cell's_moment_μB": 1.0, "guest's_Hirshfeld_moment_μB": 0.41, "atoms_within_3.6_Å_of_the_guest_xyz": "O -1.54 1.71 -0.29; O 2.53 -0.76 -0.14; O -1.08 -2.55 0.22; Al -2.40 1.23 1.29; O -3.07 -0.36 0.48; O 2.32 0.55 2.04; O 0.09 -1.49 2.79; Al -2.23 1.35 -1.86; Al 2.82 0.24 -1.61; Al 2.11 -2.33 -0.89; Al 0.01 -2.85 1.64; O 1.75 1.29 -2.50; Al 1.17 -0.13 3.19; Al -0.92 -2.98 -1.53; O -0.93 1.51 -3.03; O 1.59 -3.05 0.81; O 0.81 -2.89 -1.91; Al -2.85 -2.12 0.44"}, "cell 2": {"from_its_crystal_eV": 2.71, "film's_bonds_changed": {"broken": {"Al–O": 9}, "made": {"Al–O": 9}}, "neighbours_Å": "O 2.23, O 2.40, O 2.44, O 2.48, Al 3.05", "guest's_Bader_charge_e": 0.78, "cell's_moment_μB": 1.0, "guest's_Hirshfeld_moment_μB": 0.02, "atoms_within_3.6_Å_of_the_guest_xyz": "O -0.21 -1.84 1.24; O 2.21 -0.92 -0.09; O 1.18 0.78 1.99; O -1.74 0.07 1.76; O 2.13 1.91 -0.37; Al -1.95 -1.83 1.41; Al -2.93 0.63 0.50; Al -0.13 -1.18 -2.81; O -2.93 -1.12 0.01; Al 2.52 -0.64 1.90; Al 3.21 0.50 -0.71; Al 2.01 -2.54 -0.80; Al 1.78 2.50 1.32; O 1.12 -2.28 -2.25; O -2.95 1.14 -1.25; O 0.41 0.36 -3.40; O -2.45 2.35 0.74; O -1.87 -1.19 -2.70; O 0.18 3.30 1.33"}, "cell 3": {"from_its_crystal_eV": 2.49, "film's_bonds_changed": {"broken": {"Al–O": 1}, "made": {"Al–O": 2}}, "neighbours_Å": "O 2.32, O 2.49, Al 2.72, Al 2.79", "guest's_Bader_charge_e": 0.17, "cell's_moment_μB": 1.0, "guest's_Hirshfeld_moment_μB": 0.34, "highest_filled_level": {"over_the_film's_valence_edge_eV": 2.87, "share_on_the_guest": 0.32}, "lowest_empty_level": {"over_the_film's_valence_edge_eV": 4.16, "share_on_the_guest": 0.31}, "atoms_within_3.6_Å_of_the_guest_xyz": "O 2.01 0.79 -0.86; O -1.24 1.68 -1.36; Al -1.17 0.68 2.36; Al -1.11 -2.00 -1.61; O -2.15 -1.86 -0.17; O -1.43 2.25 1.26; O 1.41 2.28 1.40; O -1.24 -0.66 -2.76; Al -2.51 1.91 -0.18; Al 2.58 -0.57 -1.74; O 0.40 0.58 3.20; Al 2.53 2.12 0.09; Al 1.17 -3.12 0.15; O 0.43 -2.97 -1.53; Al 0.12 0.29 -3.38; O -1.47 -1.00 2.94; O 2.02 -2.30 1.61; O 2.72 -2.04 -0.80; Al -0.05 3.41 1.08; O 1.50 -0.80 -3.16"}, "cell 4": {"from_its_crystal_eV": 2.02, "film's_bonds_changed": {"broken": {"Al–O": 15}, "made": {"Al–O": 18}}, "neighbours_Å": "O 2.35, O 2.41, O 2.42", "guest's_Bader_charge_e": 0.82, "cell's_moment_μB": 1.0, "guest's_Hirshfeld_moment_μB": 0.02, "atoms_within_3.6_Å_of_the_guest_xyz": "O -1.33 1.42 -1.32; O -0.64 -0.89 -2.15; O 2.33 0.00 -0.65; O -3.07 0.31 0.59; Al -2.15 0.20 -2.30; O -0.09 2.74 1.64; O -1.35 -0.02 3.08; O 1.38 0.79 2.98; O 1.30 0.73 -3.13; Al 0.04 -2.58 -2.33; Al 1.44 2.34 2.16; Al 3.42 0.73 0.44; Al 2.63 -0.34 -2.33; O 0.22 -3.52 -0.67"}}}, "+1": {"mean_from_its_crystal_eV": {"r²SCAN": 0.49, "r²SCAN+rVV10": 0.27, "PBEsol": 0.55}, "mean_from_the_free_atom_eV": {"r²SCAN": -1.9, "r²SCAN+rVV10": -2.38, "PBEsol": -2.18, "HSE06": -1.88, "DD-PBE0": -2.27}, "r²SCAN_lowest_sites": {"cell 1": {"from_its_crystal_eV": 0.76, "charge_correction_in_that_eV": 0.11, "film's_bonds_changed": {"broken": {"Al–O": 8}, "made": {"Al–O": 7}}, "neighbours_Å": "O 2.16, O 2.32, O 2.55, Al 3.03", "guest's_Bader_charge_e": 0.8, "cell's_moment_μB": 0, "highest_filled_level": {"over_the_film's_valence_edge_eV": 1.49, "share_on_the_guest": 0.43}, "atoms_within_3.6_Å_of_the_guest_xyz": "O -1.13 -0.35 -1.81; O 0.59 1.62 -1.55; O -1.81 1.75 -0.44; Al -1.16 1.47 -2.08; O 2.06 -0.52 -1.88; O -2.10 0.09 1.96; O 2.25 -1.43 1.31; Al 0.85 -2.51 1.48; O 1.58 2.43 1.00; Al -2.52 -1.54 1.13; O -0.97 -2.58 1.60; Al 3.00 -1.16 -0.41; Al -2.91 1.21 0.76; Al 1.18 3.02 -0.62; Al -2.49 -1.43 -1.77; O -2.23 -2.55 -0.40; O -3.42 -0.49 -0.07; O 3.48 0.61 -0.06; Al 2.35 1.23 -2.36"}, "cell 2": {"from_its_crystal_eV": 0.46, "charge_correction_in_that_eV": 0.11, "film's_bonds_changed": {"broken": {"Al–O": 9}, "made": {"Al–O": 9}}, "neighbours_Å": "O 2.23, O 2.40, O 2.45, O 2.48, Al 3.07", "guest's_Bader_charge_e": 0.8, "cell's_moment_μB": 0, "highest_filled_level": {"over_the_film's_valence_edge_eV": 0.74, "share_on_the_guest": 0.47}, "atoms_within_3.6_Å_of_the_guest_xyz": "O -0.21 -1.84 1.25; O 2.22 -0.93 -0.09; O 1.18 0.77 2.00; O -1.75 0.07 1.77; O 2.13 1.90 -0.37; Al -1.95 -1.84 1.41; Al -2.93 0.62 0.50; Al -0.13 -1.20 -2.82; O -2.93 -1.13 0.01; Al 2.53 -0.65 1.89; Al 3.21 0.49 -0.71; Al 1.78 2.48 1.32; Al 2.01 -2.56 -0.80; O 1.12 -2.30 -2.25; O -2.96 1.13 -1.26; O 0.41 0.34 -3.41; O -2.46 2.34 0.73; O -1.87 -1.21 -2.70; O 0.18 3.29 1.34"}, "cell 3": {"from_its_crystal_eV": 1.07, "charge_correction_in_that_eV": 0.22, "film's_bonds_changed": {"broken": {"Al–O": 1}}, "neighbours_Å": "O 2.22, O 2.23, O 2.54, Al 2.74, Al 3.12", "guest's_Bader_charge_e": 0.77, "cell's_moment_μB": 0, "highest_filled_level": {"over_the_film's_valence_edge_eV": 0.74, "share_on_the_guest": 0.44}, "atoms_within_3.6_Å_of_the_guest_xyz": "O -0.87 -0.30 -2.02; O 1.56 1.02 -1.23; O -1.46 2.02 0.45; Al -1.55 1.04 2.00; O 1.00 2.56 1.08; O 1.75 -2.09 1.22; Al -1.37 -1.90 -1.88; Al 0.85 -3.00 -0.14; Al 2.03 2.39 -0.30; Al 2.28 -0.26 -2.16; O -2.52 -1.87 -0.55; O 2.41 -1.73 -1.22; O -1.86 -0.61 2.56; O -0.14 1.06 3.11; O 0.15 -2.82 -1.81; Al -0.32 0.79 -3.29; Al -2.68 1.97 -0.92; O -0.69 -3.40 0.66; O -1.71 1.96 -2.42"}, "cell 4": {"from_its_crystal_eV": -0.32, "charge_correction_in_that_eV": 0.04, "film's_bonds_changed": {"broken": {"Al–O": 15}, "made": {"Al–O": 18}}, "neighbours_Å": "O 2.34, O 2.41, O 2.41", "guest's_Bader_charge_e": 0.85, "cell's_moment_μB": 0, "highest_filled_level": {"over_the_film's_valence_edge_eV": 1.33, "share_on_the_guest": 0.54}, "atoms_within_3.6_Å_of_the_guest_xyz": "O -1.33 1.40 -1.32; O -0.63 -0.90 -2.14; O 2.32 -0.02 -0.65; O -3.07 0.29 0.59; Al -2.15 0.19 -2.29; O -0.07 2.75 1.67; O 1.38 0.77 2.99; O -1.35 -0.03 3.10; O 1.31 0.73 -3.13; Al 0.04 -2.60 -2.33; Al 1.45 2.32 2.18; Al 3.42 0.71 0.45; Al 2.63 -0.34 -2.32"}}}, "+2": {"mean_from_its_crystal_eV": {"r²SCAN": 1.0, "r²SCAN+rVV10": 0.72, "PBEsol": 0.88}, "mean_from_the_free_atom_eV": {"r²SCAN": -1.4, "r²SCAN+rVV10": -1.92, "PBEsol": -1.84, "HSE06": -1.65, "DD-PBE0": -2.19}, "r²SCAN_lowest_sites": {"cell 1": {"from_its_crystal_eV": 1.2, "charge_correction_in_that_eV": 0.62, "film's_bonds_changed": {"broken": {"Al–O": 8}, "made": {"Al–O": 6}}, "neighbours_Å": "O 2.13, O 2.22, O 2.35, O 2.67", "guest's_Bader_charge_e": 1.37, "cell's_moment_μB": 1.0, "guest's_Hirshfeld_moment_μB": 0.5, "highest_filled_level": {"over_the_film's_valence_edge_eV": 0.91, "share_on_the_guest": 0.44}, "lowest_empty_level": {"over_the_film's_valence_edge_eV": 2.04, "share_on_the_guest": 0.45}, "atoms_within_3.6_Å_of_the_guest_xyz": "O -1.03 -0.60 -1.76; O 0.64 1.43 -1.57; O -1.75 1.48 -0.48; O -1.93 -0.13 1.84; Al -1.12 1.26 -2.14; O 2.02 -1.56 1.19; O 1.61 2.17 0.91; O 2.07 -0.76 -1.89; Al -2.91 0.98 0.72; Al -2.47 -1.78 1.04; Al 1.27 2.88 -0.69; O -0.89 -2.76 1.50; Al 0.91 -2.91 1.46; Al 3.04 -1.41 -0.44; Al -2.38 -1.71 -1.90; O -3.44 -0.71 -0.04; O 3.50 0.40 -0.18; Al 2.41 0.98 -2.40; O -2.20 -2.78 -0.48"}, "cell 2": {"from_its_crystal_eV": 1.32, "charge_correction_in_that_eV": 0.66, "film's_bonds_changed": {"broken": {"Al–O": 9}, "made": {"Al–O": 8}}, "neighbours_Å": "O 2.17, O 2.20, O 2.22, O 2.23, O 2.65, Al 2.83", "guest's_Bader_charge_e": 1.4, "cell's_moment_μB": 1.0, "guest's_Hirshfeld_moment_μB": 0.45, "highest_filled_level": {"over_the_film's_valence_edge_eV": 1.45, "share_on_the_guest": 0.42}, "lowest_empty_level": {"over_the_film's_valence_edge_eV": 2.54, "share_on_the_guest": 0.37}, "atoms_within_3.6_Å_of_the_guest_xyz": "O 1.25 -1.50 0.94; O 1.99 0.91 0.13; O -0.43 0.39 2.14; O -0.59 -1.55 -1.50; O 1.43 0.01 -2.23; O -1.64 0.75 -2.17; Al 0.09 1.14 -2.59; Al 0.79 -0.85 2.62; O 0.44 2.58 -1.55; Al -2.26 0.44 2.17; Al 1.90 2.56 -0.48; Al 2.98 0.40 -1.37; Al 0.73 -1.62 -2.81; O -2.74 -1.13 1.55; Al 0.50 -3.12 1.10; Al 3.14 -0.99 1.02; Al -1.95 -0.98 -2.73; O 2.46 -0.18 2.54"}, "cell 3": {"from_its_crystal_eV": 1.14, "charge_correction_in_that_eV": 0.47, "film's_bonds_changed": {"broken": {"Al–O": 15}, "made": {"Al–O": 17}}, "neighbours_Å": "O 2.11, O 2.15, O 2.21, O 2.22, O 2.60, O 2.61", "guest's_Bader_charge_e": 1.44, "cell's_moment_μB": 1.0, "guest's_Hirshfeld_moment_μB": 0.36, "highest_filled_level": {"over_the_film's_valence_edge_eV": 1.81, "share_on_the_guest": 0.33}, "lowest_empty_level": {"over_the_film's_valence_edge_eV": 2.87, "share_on_the_guest": 0.26}, "atoms_within_3.6_Å_of_the_guest_xyz": "O 0.10 1.91 -0.90; O 1.70 -0.03 1.32; O 1.41 -0.65 -1.57; O -1.27 -0.67 -1.69; O -1.05 1.59 1.78; O 0.64 -2.48 0.50; Al -2.60 -0.85 -0.60; O -0.41 -1.24 2.59; Al 1.48 -1.70 2.01; Al 0.06 -0.82 -2.92; Al 1.17 -2.68 -1.18; Al -0.69 0.40 3.18; Al 0.15 2.98 1.50; Al 3.26 0.49 0.70; Al 1.70 2.73 -1.10; O -3.37 0.64 -0.11; O -2.61 -2.22 0.49; Al -1.66 -2.35 1.97; O 3.08 1.40 -0.87; Al -2.79 1.79 1.10; Al -0.55 2.43 -2.48; O 1.71 3.05 0.66"}, "cell 4": {"from_its_crystal_eV": 0.32, "charge_correction_in_that_eV": 0.59, "film's_bonds_changed": {"broken": {"Al–O": 16}, "made": {"Al–O": 18}}, "neighbours_Å": "O 2.10, O 2.21, O 2.24", "guest's_Bader_charge_e": 1.41, "cell's_moment_μB": 1.0, "guest's_Hirshfeld_moment_μB": 0.55, "highest_filled_level": {"over_the_film's_valence_edge_eV": 0.53, "share_on_the_guest": 0.51}, "lowest_empty_level": {"over_the_film's_valence_edge_eV": 1.84, "share_on_the_guest": 0.49}, "atoms_within_3.6_Å_of_the_guest_xyz": "O -1.42 1.12 -1.08; O 2.16 -0.31 -0.34; O -0.70 -1.22 -1.75; O -0.22 2.24 1.83; Al -2.28 -0.16 -2.01; O 1.19 0.39 -2.79; O -3.07 -0.11 0.86; Al 2.55 -0.70 -2.02; Al 1.32 1.95 2.45; Al 3.33 0.34 0.78; O 2.60 1.89 1.27; O 1.30 0.39 3.27; Al -0.11 -0.64 -3.48; Al -0.03 -2.95 -1.99"}}}, "+3": {"mean_from_its_crystal_eV": {"r²SCAN": 1.1, "r²SCAN+rVV10": 0.78, "PBEsol": 0.82}, "mean_from_the_free_atom_eV": {"r²SCAN": -1.3, "r²SCAN+rVV10": -1.86, "PBEsol": -1.9, "HSE06": -1.84, "DD-PBE0": -2.48}, "r²SCAN_lowest_sites": {"cell 1": {"from_its_crystal_eV": 1.45, "charge_correction_in_that_eV": 1.46, "film's_bonds_changed": {"broken": {"Al–O": 8}, "made": {"Al–O": 6}}, "neighbours_Å": "O 2.10, O 2.11, O 2.17, O 2.30, O 2.32", "guest's_Bader_charge_e": 1.95, "cell's_moment_μB": 0, "highest_filled_level": {"over_the_film's_valence_edge_eV": -0.88, "share_on_the_guest": 0.01}, "lowest_empty_level": {"over_the_film's_valence_edge_eV": 2.52, "share_on_the_guest": 0.3}, "atoms_within_3.6_Å_of_the_guest_xyz": "O -0.92 -0.68 -1.77; O 1.49 -1.37 0.61; O 0.70 1.35 -1.55; O -1.74 1.38 -0.57; O -1.62 -0.17 1.66; Al -1.04 1.20 -2.21; O 1.67 2.09 0.87; O 2.16 -0.79 -2.10; Al -2.91 0.94 0.64; Al -2.42 -1.85 0.97; Al 1.33 2.84 -0.74; Al 0.89 -2.91 1.24; O -0.89 -2.87 1.38; Al 2.97 -1.40 -0.58; O 3.47 0.40 -0.29; Al -2.23 -1.79 -2.06; O -2.19 -2.79 -0.59"}, "cell 2": {"charge_correction_in_that_eV": 1.7, "film's_bonds_changed": {"broken": {"Al–O": 7}, "made": {"Al–O": 9}}, "neighbours_Å": "O 2.01, O 2.09, O 2.09, O 2.12, O 2.66", "guest's_Bader_charge_e": 1.97, "cell's_moment_μB": 0, "atoms_within_3.6_Å_of_the_guest_xyz": "O 0.29 -0.76 1.84; O 1.19 -1.39 -1.02; O 0.44 2.02 -0.30; O -1.86 0.41 -0.93; O 0.46 0.56 -2.56; O -2.37 -0.64 1.68; Al -1.32 0.38 -2.74; O -0.73 -3.00 0.30; Al 1.71 -0.67 -2.58; Al 0.75 -3.05 -0.67; Al -3.19 -0.44 -0.02; Al 0.56 2.36 -2.13; Al 2.12 2.44 0.19; O 1.81 2.10 1.95; Al -1.21 -1.01 3.06; Al 0.93 1.09 3.16; Al -2.11 2.56 -1.00; O 3.33 1.10 -0.05; Al 1.51 -1.72 2.71; O -1.18 2.23 -2.56"}, "cell 3": {"from_its_crystal_eV": 0.86, "charge_correction_in_that_eV": 1.33, "film's_bonds_changed": {"broken": {"Al–O": 16}, "made": {"Al–O": 18}}, "neighbours_Å": "O 2.07, O 2.08, O 2.10, O 2.17, O 2.26, O 2.50", "guest's_Bader_charge_e": 1.98, "cell's_moment_μB": 0}, "cell 4": {"from_its_crystal_eV": 0.95, "charge_correction_in_that_eV": 1.57, "film's_bonds_changed": {"broken": {"Al–O": 16}, "made": {"Al–O": 20}}, "neighbours_Å": "O 2.15, O 2.16, O 2.16, O 2.32, O 2.36, O 2.64", "guest's_Bader_charge_e": 2.02, "cell's_moment_μB": 0, "lowest_empty_level": {"over_the_film's_valence_edge_eV": 2.32, "share_on_the_guest": 0.28}, "atoms_within_3.6_Å_of_the_guest_xyz": "O 1.95 -0.05 -0.90; O -1.91 -0.95 -0.33; O -0.26 0.53 2.08; O 0.30 -2.12 0.89; O -1.08 0.96 -1.86; O 0.66 2.52 0.44; Al -2.59 0.25 -1.42; Al -0.26 2.30 1.91; O 2.18 -0.44 2.10; Al 1.85 -1.29 -2.20; O 0.79 -2.63 -1.72; Al 2.00 -2.16 1.77; Al 0.74 -0.31 3.35; Al 3.35 1.07 -0.55"}}}}, "doubts": ["Some of these results are doubtful; see the notes after them."], "notes_on_the_results": {"doubts": ["At charge 0 in cell 2, in r²SCAN, r²SCAN+rVV10, PBEsol, HSE06 and DD-PBE0, an electron lies in the film, away from the guest.", "At charge 0 in cell 2, the program questions the state or energy in HSE06 and DD-PBE0 (gap_may_close).", "At charge 0 in cell 4, in r²SCAN, r²SCAN+rVV10, PBEsol, HSE06 and DD-PBE0, an electron lies in the film, away from the guest.", "At charge 0 in cell 4, the program questions the state or energy in HSE06 and DD-PBE0 (gap_may_close).", "At charge 0, the cells' sites rank quite differently in DD-PBE0 than in r²SCAN, so the mean there is probably too high, and its levels unsure.", "At charge +1, the cells' sites rank quite differently in DD-PBE0 than in r²SCAN, so the mean there is probably too high, and its levels unsure.", "At charge +2, the cells' sites rank quite differently in PBEsol and DD-PBE0 than in r²SCAN, so the mean there is probably too high, and its levels unsure.", "At charge +3, the cells' sites rank quite differently in PBEsol than in r²SCAN, so the mean there is probably too high, and its levels unsure."]}, "run_times": ["the guest's starting places, by geometry alone, 4 runs: 5 s each on 4 vCPUs (AMD EPYC).", "relaxations with a learned potential, and not DFT, 32 runs (111 atoms): 4 to 23 s each on one shared H100.", "relaxations at each charge, in r²SCAN at the searches' cutoff, in our DFT code, 4 runs (111 atoms): 721 to 1,990 s each on 8 vCPUs (AMD EPYC, Intel Xeon).", "relaxations at each charge, in r²SCAN at the searches' cutoff, in our DFT code, 18 runs (111 atoms): 125 to 487 s each on 4 vCPUs (AMD EPYC, AMD EPYC 9755).", "relaxations of the film with the guest taken out, in r²SCAN at the searches' cutoff, in our DFT code, 17 runs (110 atoms): 79 to 269 s each on 4 vCPUs (AMD EPYC 9755).", "single points in r²SCAN, with the search for lower states, in our DFT code, 17 runs (110 atoms): 36 to 220 s each on 8 vCPUs (AMD EPYC 9755).", "single points in r²SCAN, then r²SCAN+rVV10, then PBEsol, with the search for lower states, in our DFT code, 20 runs (110 to 111 atoms): 32 to 206 s each on 8 vCPUs (AMD EPYC, AMD EPYC 9755, Intel Xeon).", "single points in HSE06, then DD-PBE0, with the search for lower states, in our DFT code, 7 runs (110 to 111 atoms): 12 to 19 s each on one H200.", "single points in HSE06, then DD-PBE0, with the search for lower states, in our DFT code, 3 runs (111 atoms): 165 to 402 s each on 16 vCPUs (AMD EPYC 9755).", "single points in HSE06, then DD-PBE0, with the search for lower states, in our DFT code, 10 runs (111 atoms): 13 to 42 s each on one H100.", "the free atom in r²SCAN, in our DFT code (1 atoms): 252 s on 8 vCPUs (AMD EPYC).", "the free atom in r²SCAN+rVV10, in our DFT code (1 atoms): 210 s on 8 vCPUs (AMD EPYC).", "the free atom in PBEsol, in our DFT code (1 atoms): 164 s on 8 vCPUs (AMD EPYC).", "the free atom in HSE06, in our DFT code (1 atoms): 143 s on 8 vCPUs (AMD EPYC).", "the free atom in DD-PBE0, in our DFT code (1 atoms): 162 s on 8 vCPUs (AMD EPYC).", "the guest's own crystal, relaxed in r²SCAN, in our DFT code (1 atoms): 46 s on 8 vCPUs (AMD EPYC).", "the guest's own crystal, relaxed in r²SCAN+rVV10, in our DFT code (1 atoms): 32 s on 8 vCPUs (AMD EPYC).", "the guest's own crystal, relaxed in PBEsol, in our DFT code (1 atoms): 26 s on 8 vCPUs (AMD EPYC)."]}